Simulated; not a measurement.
{"formula": "Sr5Rh3", "space_group": "P6_3/mcm", "property": "Bader charges", "method": {"name": "r²SCAN, with Bader's analysis of the density", "program": "our DFT code", "known_error": "In our tests on over 100 crystals, our DFT code's and VASP's mean charges of an element differed by 0.01 e in the median, and by about 0.3 e at most, in perchlorates, where our DFT code's match a calculation with all the electrons."}, "notes": ["A Bader charge is not an oxidation state: in a salt it's usually smaller, and in an alloy it also counts how the atoms share the space.", "Our own script averages the atoms' charges, and gives any maximum of the density on a bond between two like atoms of a non-metal or metalloid to those atoms.", "Electrons between the atoms, as in an electride, count as an atom's unless the density has a maximum there."], "values": {"mean_charges_e": {"Sr": 1.16, "Rh": -1.94}, "mean_basin_volumes_Å3": {"Sr": 21.9, "Rh": 40.1}}, "structure": {"cell": {"a": 8.804, "c": 6.834}, "sites": [["Sr", "4d", "1/3", "2/3", 0], ["Sr", "6g", 0.2653, 0, 0.25], ["Rh", "6g", 0.6102, 0, 0.25]], "relaxed_in": "r²SCAN", "starting_structure": "a calculated one from the Open Quantum Materials Database"}, "ground_state": {"method": "r²SCAN", "program": "our DFT code", "energy_above_hull_meV_per_atom": 82, "magnetic_order": "none"}, "run_times": {"this_property": ["Our DFT code, r²SCAN single point with Bader charges (16 atoms, 288 k-points): 24 s on 16 vCPUs (Intel Xeon)."]}}